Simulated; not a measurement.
{"formula": "Ce2CdN2Te2", "space_group": "P4_2/nmc", "property": "band gap", "method": {"name": "HSE06, without phonons or spin–orbit coupling, but for the values that name the coupling", "program": "dft", "known_error": "In our three tests on gaps that end in an empty f level, HSE06 without spin–orbit coupling lay 0 to 1.1 eV above the measured optical gap."}, "notes": ["The change that spin–orbit coupling makes to the gap is from HSE06 made self-consistent with it."], "values": {"band_gap_eV": 1.31, "gap_type": "direct", "valence_top_at": "Γ", "conduction_bottom_at": "Γ", "least_direct_gap_eV": 1.31, "band_gap_with_spin_orbit_eV": 0.99, "least_direct_gap_with_spin_orbit_eV": 0.99}, "structure": {"origin_choice": 2, "cell": {"a": 4.075, "c": 19.895}, "sites": [["Ce", "4d", 0.25, 0.25, 0.0542], ["Cd", "2a", 0.75, 0.25, 0.75], ["N", "4c", 0.75, 0.25, 0.5006], ["Te", "4d", 0.25, 0.25, 0.3481]], "relaxed_in": "r²SCAN", "starting_structure": "a calculated one, made by putting other elements into a structure from the Materials Project or the Crystallography Open Database and relaxing it with the learned potential PET-OMat"}, "ground_state": {"method": "r²SCAN", "program": "dft", "energy_above_hull_meV_per_atom": 45, "band_gap_eV": 0.67, "band_gap_with_spin_orbit_eV": 0.42, "magnetic_order": "none"}, "run_times": {"this_property": ["HSE06 single point with band energies (14 atoms, 50 k-points, bands at 4 k-points): 3.6 min on 16 vCPUs (Intel Xeon).", "HSE06 single point (14 atoms, 16 k-points): 40 s on 16 vCPUs (Intel Xeon).", "HSE06+SOC single point (14 atoms, 16 k-points): 9.2 min on 16 vCPUs (Intel Xeon).", "Together these used 3.6 vCPU-hours."]}}